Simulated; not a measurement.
{"formula": "TiH2Br3", "space_group": "P6_3/mmc", "property": "refractive index and optical absorption", "method": {"name": "r²SCAN+U+rVV10 by independent particles, moved to HSE06's gap, without excitons, local fields, phonons or spin–orbit coupling", "program": "dft", "known_error": "We have no test on magnets, and in our tests on 54 other crystals with direct gaps over 1.2 eV, it missed the refractive index measured below the gap by 3% on average."}, "notes": ["In a magnet one shift for all transitions is crude, and those within an ion's own shell, which colour many such crystals, are missing. Its magnetic order, with its orbitals, has less symmetry than the given structure, and so adds to any difference between polarisations. Domains, or warmth, would average that part out. Local fields would lower the index and the absorption most for light polarised perpendicular to its chains.", "HSE06 can hold up moments and open a false gap in a compound that is really a metal, as many with one d electron or a mixed valence are.", "The onsets share the error of HSE06's gap. In our tests on 44 magnetic insulators of 3d metals, HSE06 missed the measured gap, mostly an edge of absorption, by 0.7 eV on average, and was usually too wide.", "The remaining notes are on the crystal's structure and ground state.", "In our tests on five chlorides and bromides, the gap in r²SCAN with a U was up to 1.5 eV too narrow.", "r²SCAN+U+rVV10 can choose the wrong magnetic order, or give one to a crystal that really has none.", "A U can give moments to a compound with one d electron that really has none, as it does the metal SrVO₃, and VO₂, whose ions really pair."], "caution": "Some of these results are doubtful; see the notes after them.", "values": {"refractive_index_at_long_wavelengths": 1.92, "electronic_permittivity": 3.69, "refractive_index_at_589_nm": 2.01, "refractive_index_at_589_nm_by_polarisation": {"across c": 1.94, "along c": 2.14}, "birefringence_at_long_wavelengths": 0.158, "birefringence_at_589_nm": 0.192, "abbe_number": null, "onset_of_direct_absorption_at_1_per_μm_eV": 3.59, "onset_above_band_gap_eV": 1.19, "onset_of_direct_absorption_at_10_per_μm_eV": 3.76, "direct_absorption_at_589_nm_per_μm": 0, "efficiency_of_an_ideal_solar_cell_0.5_μm_thick_by_direct_absorption_percent": 4.2}, "structure": {"cell": {"a": 7.391, "c": 6.165}, "sites": [["Ti", "2a", 0, 0, 0], ["H", "4f", "1/3", "2/3", 0.1896], ["Br", "6h", 0.8381, 0.6762, 0.25]], "relaxed_in": "r²SCAN+U+rVV10 (U = 1.4 eV on Ti)", "starting_structure": "a calculated one from the Alexandria database"}, "ground_state": {"method": "r²SCAN+U+rVV10", "program": "dft", "energy_above_hull_meV_per_atom": 26, "magnetic_order": "antiferromagnetic", "kind_of_order_is_decided_in_this_method": false}, "notes_on_the_results": {"notes": ["Every transition is moved up by 0.86 eV, which makes the least direct gap 2.40 eV, as in HSE06. That is also its band gap.", "The transition across r²SCAN+U+rVV10's least direct gap is forbidden or nearly so: its Kane energy 2|p|²/m is under 0.01 eV. The first transition at that point whose mean Kane energy is 1 eV or more lies 1.48 eV higher.", "Direct absorption that is under 1 per μm, but can still matter in a thick piece, begins at the least direct gap of 2.40 eV.", "Some polarisation reaches 1 per μm at 3.13 eV, but from 3.20 to 3.54 eV none does, and only at 3.64 eV do they all. By axis, it is first reached at 3.56 eV across c and 3.64 eV along c. In between, the strongest absorption falls back to 0.28 per μm, at 3.40 eV.", "Up to 9 eV, the mean ε₂, smoothed by 0.1 eV, has peaks of 4.1 at 4.1 eV, 3.2 at 5.3 eV, 3.7 at 5.9 eV and 2.8 at 6.9 eV.", "The mean index rises by 0.0725 from 656 to 486 nm, for an Abbe number of 13.9, which doesn't count, since the crystal absorbs at or near those wavelengths.", "Sunlight (AM1.5G) offers 7.5 mA/cm² above the band gap of 2.40 eV, of which a film 500 nm thick on a mirror, with no reflection at its front, absorbs 2.2. With only the radiative loss of a perfect absorber with that gap, a film's efficiency would be 4.2%.", "A weaker band lies below the main absorption, and the onset at 1 per μm may be either's.", "The remaining notes are on the crystal's structure and ground state.", "The magnetic order is undecided, since the states that were compared may fill their orbitals differently."]}, "run_times": {"this_property": ["HSE06 single point with band energies (24 atoms, 18 k-points, bands at 6 k-points, spin-polarised): 66 s on 32 vCPUs (Intel Xeon).", "r²SCAN+U+rVV10 single point with independent-particle optics (24 atoms, 90 k-points, 197 bands, k·p interpolation between the k-points, spin-polarised): 2.5 min on 16 vCPUs (Intel Xeon).", "r²SCAN+U+rVV10 single point with independent-particle optics (24 atoms, 90 k-points, 1 k-point for the optics, 62 empty bands, spin-polarised): 30 s on 16 vCPUs (AMD EPYC).", "Together these used 84 vCPU-minutes."]}}